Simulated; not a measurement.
{"formula": "ZnSe", "space_group": "P6_3mc", "property": "point defect", "of": {"defect": "Se on Zn's site"}, "method": {"name": "DD-RSH-CAM supercell at one k-point, with the atoms held where r²SCAN left them after a search in PBEsol, and corrected for its size", "program": "VASP 6.6.1, with our DFT code for the band gap and the permittivities, and pydefect 0.10.1 for the correction", "known_error": "This sort of defect wasn't checked systematically, but donors' levels deeper than 0.1 eV were 0.4 eV from measured ones on average, and anion vacancies' 0.2 eV."}, "notes": ["Charges from +4 to −2 were calculated, in a supercell of 48 atoms whose images lie 10.4 Å apart. There, at one mean-value k-point, away from Γ, VASP relaxed 25 defect structures with PBEsol, and then, with r²SCAN, the best at each charge that the defect held. A relaxation stops, often at its first step in the second functional, once it is predicted to gain under 4 meV more in the first or 8 meV in the second, and that gain is counted. One that runs out of steps may have up to 50 meV left. The size correction (after Kumagai and Oba) uses a static permittivity of 9.1 to 9.6 by axis.", "Only the nearest neighbours are listed, so longer bonds may be left out.", "The remaining notes are on the crystal's structure and ground state.", "The gap in r²SCAN is typically 20 to 30% too narrow, by our tests."], "caution": "Some of these results are doubtful; see the notes after them.", "values": {"host_band_gap_eV": 3.11, "stable_charges": [2, 1, 0, -1, -2], "transition_levels": [{"charges": "+2/+1", "above_valence_band_eV": 0.44, "below_conduction_band_eV": 2.68}, {"charges": "+1/0", "above_valence_band_eV": 0.84, "below_conduction_band_eV": 2.27}, {"charges": "0/-1", "above_valence_band_eV": 2.15, "below_conduction_band_eV": 0.97}, {"charges": "-1/-2", "above_valence_band_eV": 2.28, "below_conduction_band_eV": 0.83}]}, "structure": {"cell": {"a": 4, "c": 6.57}, "sites": [["Zn", "2b", "1/3", "2/3", 0], ["Se", "2b", "1/3", "2/3", 0.374]], "relaxed_in": "r²SCAN", "starting_structure": "a measured one from the Crystallography Open Database"}, "ground_state": {"method": "r²SCAN", "program": "our DFT code", "energy_above_hull_meV_per_atom": 0, "magnetic_order": "none"}, "notes_on_the_results": {"notes": ["VASP then ran DD-RSH-CAM on five of the defect's structures and on the perfect cell, with the atoms held. Those are the states that were stable in r²SCAN or might become so, and the hybrid hasn't tested any other charge. The valence-band top is the perfect cell's highest level, moved by r²SCAN's step from its k-point to the true top, and the gap of 3.1 eV is DD-RSH-CAM's by our DFT code. DD-RSH-CAM's share of exact exchange falls from 100% at short range to 16% at long range, which is the inverse of the crystal's electronic permittivity, and is half way between at 0.4 Å.", "As the Fermi level rises through the gap, the defect's charge goes from +2 to +1, then 0, then −1, then −2. (+2/+1) lies 0.44 eV above the valence-band top and 2.68 eV below the conduction-band bottom. (+1/0) lies 0.84 eV above the valence-band top and 2.27 eV below the conduction-band bottom. (0/−1) lies 2.15 eV above the valence-band top and 0.97 eV below the conduction-band bottom. (−1/−2) lies 2.28 eV above the valence-band top and 0.83 eV below the conduction-band bottom.", "Counting from the valence-band top, the study from r²SCAN's energies, in HSE06's gap of 2.5 eV, has (+2/+1) at 0.16 eV; (+1/0) at 0.57 eV; (0/−1) at 1.82 eV; (−1/−2) at 1.86 eV. That puts (+2/+1) 2.30 eV, (+1/0) 1.89 eV, (0/−1) 0.64 eV and (−1/−2) 0.60 eV below HSE06's conduction-band bottom.", "At a charge of +2, it has 4 Se at 2.55 to 2.64 Å, where Zn had 4 Se at 2.45 Å. At a charge of +1, with one unpaired electron and 87% of the atoms' spin on two Se, it has 4 Se at 2.55 to 3.03 Å, where Zn had 4 Se at 2.45 Å, and lies 0.5 Å off the site. At a charge of 0, it has 3 Se at 2.55 Å, where Zn had 4 Se at 2.45 Å (of which 1 Se is now 3.32 Å away), and lies 0.9 Å off the site. At a charge of −1, with one unpaired electron and 61% of the atoms' spin on one Se, it has 3 Se at 2.51 to 3.02 Å, where Zn had 4 Se at 2.45 Å (of which 1 Se is now 3.38 Å away), and lies 1.1 Å off the site. At a charge of −2, it has 1 Zn at 2.40 Å and 2 Se at 2.44 to 2.71 Å, where Zn had 4 Se at 2.45 Å (of which 2 Se are now 3.41 Å away), and lies 1.4 Å off the site, and one Se atom has moved 0.8 Å away from the defect's site.", "The charge −1 is stable by only 0.06 eV, which is within this method's error, so it may not be stable at all.", "Another form of this crystal is 4 meV per atom lower, so this one may be unstable to a distortion that this supercell can't hold."]}, "run_times": {"this_property": ["Our DFT code, r²SCAN DFPT permittivity and Born charges with their ground state (4 atoms, 196 k-points, further k-points of its own for the field's response): 24 s on 4 vCPUs (AMD EPYC).", "Our DFT code, RPA@r²SCAN dielectric matrix at one q-point with its ground state (4 atoms, 2×2×2 k-mesh, 817 empty bands, 150 eV screening cutoff): 24 s on 4 vCPUs (Intel Xeon).", "Our DFT code, DD-RSH-CAM single point (4 atoms, 144 k-points): 19 s on 16 vCPUs (AMD EPYC).", "Our DFT code, r²SCAN single point (4 atoms, 144 k-points): 6 s on 4 vCPUs (AMD EPYC).", "Our DFT code, HSE06 single point (4 atoms, 144 k-points): 9 s on 16 vCPUs (AMD EPYC).", "Our DFT code, r²SCAN single point with band energies (4 atoms, 245 k-points, bands at 4 k-points): 7 s on 4 vCPUs (AMD EPYC).", "Our DFT code, r²SCAN DFPT Γ-point phonons, permittivity and Born charges with their ground state (4 atoms, 196 k-points, further k-points of its own for the field's response): 37 s on 4 vCPUs (AMD EPYC).", "pydefect, finite-size charge corrections, 27 runs: 2 to 3 s each on 4 vCPUs, summing to 58 s.", "Its runs, timed or not, include those on the perfect crystal, and the semilocal search for the defect's structures."]}}